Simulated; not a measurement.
{"formula": "Rb2SnBr6", "space_group": "Fm-3m", "property": "relaxed structure and ground state", "method": {"name": "r²SCAN", "program": "VASP 6.6.1", "in_general": "The crystal is relaxed with density functional theory in VASP, a plane-wave PAW code, using r²SCAN, a meta-GGA functional, with spin. DFT starts from a learned potential's guess (PET-MAD or PET-OMat) where that lies near the starting structure, and from the starting structure too where the guess goes far. A few collinear magnetic orders are tried wherever a moment survives, and the relaxation keeps the starting symmetry unless such an order lowers it. All this is at 0 K, for perfectly ordered crystals, without zero-point energy, spin–orbit coupling, a Hubbard U or long-range dispersion forces. VASP gives the energies, forces and stresses, and our own optimiser moves the atoms and the cell, with the stress corrected for the finite cutoff."}, "values": {"volume_Å3_per_atom": 34.61, "density_g_per_cm3": 4.1, "formation_energy_eV_per_atom": -1.398, "cohesive_energy_eV_per_atom": 2.8, "band_gap_eV": 1.68, "least_direct_gap_eV": 1.68, "magnetic_order": "none"}, "structure": {"cell": {"a": 10.761}, "sites": [["Rb", "8c", 0.25, 0.25, 0.25], ["Sn", "4a", 0, 0, 0], ["Br", "24e", 0.2436, 0, 0]], "relaxed_in": "r²SCAN", "starting_structure": "a calculated one from the Materials Project", "before_relaxation": {"space_group": "Fm-3m", "cell": {"a": 10.782}, "sites": [["Rb", "8c", 0.25, 0.25, 0.25], ["Sn", "4a", 0, 0, 0], ["Br", "24e", 0.2432, 0, 0]]}}, "notes_on_the_results": {"notes": ["Relaxed Rb₂SnBr₆: space group Fm-3m, 9 atoms in the primitive cell, 34.61 Å³ per atom, 4.10 g/cm³", "Neighbours: Rb has 12 Br at 3.81 Å [RbBr₁₂ cuboctahedron]. Sn has 6 Br at 2.62 Å [SnBr₆ octahedron]. Br has 1 Sn at 2.62 Å and 4 Rb at 3.81 Å.", "Formation energy: −1.398 eV per atom, from bcc Rb (space group Im-3m), grey Sn (space group Fd-3m) and solid Br₂ (space group Cmce).", "Magnetism: no moments survive from a start with parallel spins.", "Band gap (r²SCAN): 1.68 eV, direct, at Γ."]}, "run_times": {"this_calculation": ["VASP, r²SCAN single point, 2 runs (9 atoms): 1.8 min (4×4×4 k-mesh) and 14 min (16 k-points, spin-polarised, light settings) on 4 vCPUs (AMD EPYC).", "The learned potential PET-OMat, finite-difference Hessian to precondition DFT's relaxation (9 atoms): 7 s on 4 vCPUs (AMD EPYC).", "VASP, r²SCAN relaxation (9 atoms, 16 k-points, 3 steps): 3.1 min on 4 vCPUs (AMD EPYC).", "VASP, r²SCAN single point with band energies (9 atoms, 3×3×3 k-mesh, bands at 22 k-points): 2.9 min on 4 vCPUs (AMD EPYC).", "Together these used 86 vCPU-minutes."]}}